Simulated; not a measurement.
{"formula": "C12H11BrO4S", "space_group": "P-1", "property": "refractive index and optical absorption", "method": {"name": "r²SCAN+rVV10 by independent particles, moved to HSE06's gap, without excitons, local fields, phonons or spin–orbit coupling", "program": "dft", "known_error": "In our tests on three crystals of molecules or rare-gas atoms the refractive index was 6 to 9% too high, partly because their relaxed cells are denser than the measured ones."}, "notes": ["Local fields, which are strong in a molecule or a molecular ion, would lower the index most along its bonds, and can halve the birefringence, though they hardly changed a carbonate's.", "The onsets rest on HSE06's gap, which is too narrow in such crystals, and leave out excitons, which lower a real edge and so take back much of that error, or reverse it. In our two tests, that gap lay 0.3 and 0.4 eV above the measured edge of absorption.", "Coordinates of k are in the reciprocal axes of the conventional cell.", "The remaining notes are on the crystal's structure and ground state.", "In a crystal of molecules, the gap in r²SCAN+rVV10 was typically 35 to 45% narrower than by G₀W₀ in our tests."], "caution": "The crystal's structure or ground state is in some doubt; see the notes after the results.", "structure": {"cell": {"a": 7.798, "b": 8.53, "c": 10.077, "alpha": 79.87, "beta": 78.5, "gamma": 68.17}, "sites": [["C", "2i", -0.0085, 0.277, 0.0581], ["C", "2i", 0.0067, 0.8789, 0.2623], ["C", "2i", 0.0189, 0.7135, 0.4875], ["C", "2i", 0.0499, 0.2315, 0.6367], ["C", "2i", 0.1381, 0.9383, 0.2908], ["C", "2i", 0.151, 0.7721, 0.5156], ["C", "2i", 0.2051, 0.8852, 0.4161], ["C", "2i", 0.2323, 0.0514, 0.2191], ["C", "2i", 0.3441, 0.0609, 0.303], ["C", "2i", 0.3972, 0.3378, 0.2309], ["C", "2i", 0.4787, 0.5815, 0.1506], ["C", "2i", 0.4756, 0.1527, 0.286], ["H", "2i", 0.0304, 0.6336, 0.8697], ["H", "2i", 0.0297, 0.6562, 0.0435], ["H", "2i", 0.032, 0.372, 0.4368], ["H", "2i", 0.0497, 0.082, 0.8329], ["H", "2i", 0.0992, 0.7982, 0.91], ["H", "2i", 0.2056, 0.732, 0.6117], ["H", "2i", 0.4126, 0.6583, 0.2349], ["H", "2i", 0.3809, 0.6129, 0.0783], ["H", "2i", 0.3999, 0.9077, 0.7855], ["H", "2i", 0.3931, 0.3975, 0.8986], ["H", "2i", 0.4784, 0.8562, 0.6166], ["O", "2i", 0.2495, 0.9932, 0.9722], ["O", "2i", 0.2373, 0.417, 0.213], ["O", "2i", 0.3282, 0.9622, 0.4241], ["O", "2i", 0.4667, 0.5963, 0.7974], ["S", "2i", 0.2326, 0.1372, 0.0472], ["Br", "2i", 0.2355, 0.3105, 0.6692]], "relaxed_in": "r²SCAN+rVV10", "starting_structure": "a measured one from the Crystallography Open Database"}, "values": {"refractive_index_at_long_wavelengths": 1.76, "electronic_permittivity": 3.11, "refractive_index_at_589_nm": 1.8, "refractive_index_at_589_nm_by_polarisation": {"at 54° from b": 1.61, "at 31° from c": 1.82, "at 26° from a": 1.97}, "birefringence_at_long_wavelengths": 0.315, "birefringence_at_589_nm": 0.36, "abbe_number": 25, "onset_of_direct_absorption_at_1_per_μm_eV": 4.43, "onset_above_band_gap_eV": 0.14, "onset_of_direct_absorption_at_10_per_μm_eV": 4.73, "direct_absorption_at_589_nm_per_μm": 0, "efficiency_of_an_ideal_solar_cell_0.5_μm_thick_by_direct_absorption_percent": 0.0}, "ground_state": {"method": "r²SCAN+rVV10", "program": "dft", "energy_above_hull_meV_per_atom": 268, "magnetic_order": "none"}, "notes_on_the_results": {"notes": ["Every transition is moved up by 0.88 eV, which makes the least direct gap 4.41 eV, as in HSE06. The band gap in HSE06 is 4.28 eV, and without phonons nothing is absorbed between the two.", "The transition across r²SCAN+rVV10's least direct gap, at a point near k = (−0.22, 0.38, 0.31), is weak: its Kane energy 2|p|²/m is 0.05 eV, as a mean over polarisations. The first transition at that point whose mean Kane energy is 1 eV or more lies 0.42 eV higher.", "Some polarisation reaches 1 per μm at 4.41 eV, and at 4.96 eV all of them do, a spread of 0.55 eV. The first polarisation lies at 30° from a and the last at 55° from b, 90° apart.", "Up to 11 eV, the mean ε₂, smoothed by 0.1 eV, has peaks of 4.3 at 5.0 eV, 3.5 at 6.0 eV, 2.1 at 7.8 eV and 3.1 at 9.5 eV.", "The remaining notes are on the crystal's structure and ground state.", "The crystal's relaxation moved far from the starting structure.", "Its volume ends 9% smaller and its cell's b ends 6% shorter than in the measured structure from which it began. The calculation leaves out thermal and zero-point expansion."]}, "run_times": {"this_property": ["HSE06 single point with band energies (58 atoms, 12 k-points, bands at 7 k-points): 51 s on 32 vCPUs (Intel Xeon).", "r²SCAN+rVV10 single point with independent-particle optics (58 atoms, 36 k-points, 240 bands, k·p interpolation between the k-points): 72 s on 16 vCPUs (Intel Xeon).", "r²SCAN+rVV10 single point with independent-particle optics (58 atoms, 36 k-points, 1 k-point for the optics, 89 empty bands): 43 s on 16 vCPUs (Intel Xeon).", "Together these used 58 vCPU-minutes."]}}